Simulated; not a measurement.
{"formula": "BaCaMoF7", "space_group": "P2_1/c", "property": "relaxed structure and formation energy", "method": {"name": "r²SCAN+U (U = 2.7 eV on Mo)", "program": "dft", "known_error": "On oxides and halides with a U in our tests, it missed measured formation enthalpies by 0.03 eV per atom and volumes by 1% on average. Its competing phases and elements may have used any of our builds. Put on one zero, their energies agreed within 0.13 meV per atom in nine of ten, but about one magnetic run in fifty ended in another state."}, "notes": ["The hull is built from a list of measured and predicted phases of these elements, in the same method. Most of those were relaxed by a learned potential and then loosely by DFT, which in a few left the potential's cell as it was.", "The energies of the metals with a U, and of O₂, F₂ and Cl₂, each have a shift that is fitted to measured formation enthalpies.", "In our tests on fluorides of Cr and Co, the method favoured the metal's higher valence by about 0.2 eV per metal atom, which bears on the energy above the hull.", "A label such as F1 counts that element's sites, in the structure's order.", "The formation energy is relative to bcc Ba, fcc Ca, Mo's fitted energy and F₂'s fitted energy.", "Our list of phases has no other structure of this formula, so none was compared.", "The relaxed crystal is itself among the listed phases, one from the Materials Project.", "The gap in r²SCAN+U may be too narrow, but a U on Mo or W can also open a gap in a crystal that is really a metal.", "r²SCAN+U can choose the wrong magnetic order, or give one to a crystal that really has none."], "caution": "Some of these results are doubtful; see the notes after them.", "structure": {"cell": {"a": 5.709, "b": 10.952, "c": 9.654, "beta": 90.91}, "sites": [["Ba", "4e", 0.2264, 0.1512, 0.4772], ["Ca", "4e", 0.198, 0.5724, 0.3594], ["Mo", "4e", 0.3063, 0.6558, 0.704], ["F", "4e", 0.0053, 0.7432, 0.7758], ["F", "4e", 0.086, 0.5177, 0.1476], ["F", "4e", 0.1581, 0.508, 0.602], ["F", "4e", 0.2137, 0.7361, 0.519], ["F", "4e", 0.3869, 0.1067, 0.8908], ["F", "4e", 0.4139, 0.5577, 0.8746], ["F", "4e", 0.4891, 0.6928, 0.2749]], "relaxed_in": "r²SCAN+U (U = 2.7 eV on Mo)", "before_relaxation": {"source": "a calculated one from the Alexandria database", "space_group": "P2_1/c", "cell": {"a": 5.864, "b": 11.105, "c": 9.84, "beta": 90.76}, "sites": [["Ba", "4e", 0.2246, 0.1488, 0.4747], ["Ca", "4e", 0.1951, 0.5697, 0.357], ["Mo", "4e", 0.3027, 0.6554, 0.7023], ["F", "4e", 0.0047, 0.7434, 0.7731], ["F", "4e", 0.0836, 0.5158, 0.147], ["F", "4e", 0.1578, 0.5042, 0.6042], ["F", "4e", 0.2018, 0.7305, 0.516], ["F", "4e", 0.39, 0.1063, 0.8904], ["F", "4e", 0.4142, 0.5628, 0.8761], ["F", "4e", 0.4779, 0.6882, 0.2665]]}}, "values": {"formation_energy_eV_per_atom": -3.648, "energy_above_hull_meV_per_atom": 24, "band_gap_eV": 4.95, "gap_is_direct": true, "least_direct_gap_eV": 4.95, "density_g_per_cm3": 4.47, "volume_Å3_per_atom": 15.09, "magnetic_order": "ferromagnetic", "kind_of_order_is_decided_in_this_method": false, "net_moment_μB_per_formula_unit": 3.0, "dimensions_of_bonding": 3, "is_polar": false, "nearest_neighbours_Å": {"Mo–F": 2.05, "Ca–F": 2.21, "Ba–F": 2.59}, "neighbours": {"Ba": "11 F at 2.59 to 3.43 Å [4 more F at 4.03 to 4.11 Å]", "Ca": "7 F at 2.21 to 2.46 Å", "Mo": "6 F at 2.05 to 2.09 Å [MoF₆ octahedron, angles 80 to 102°]", "F1": "1 Mo at 2.09 Å, 1 Ca at 2.43 Å and 2 Ba at 2.92 and 2.99 Å", "F2": "1 Ca at 2.21 Å and 2 Ba at 2.59 and 2.61 Å", "F3": "1 Mo at 2.07 Å and 2 Ca at 2.25 and 2.46 Å", "F4 and F5": "1 Mo at 2.05 to 2.06 Å, 1 Ca at 2.26 to 2.37 Å and 1 Ba at 2.80 to 2.93 Å", "F6": "1 Mo at 2.05 Å and 2 Ba at 2.69 and 2.72 Å", "F7": "1 Mo at 2.07 Å, 1 Ca at 2.28 Å and 2 Ba at 2.98 and 3.34 Å"}, "shortest_distances_of_other_pairs_Å": {"Ca–Mo": 3.39, "Ba–Mo": 3.85, "Ca–Ca": 3.9}, "lowest_mixture_of_other_formulas": [{"formula": "BaMoF5", "space_group": "P2_12_12_1", "share_of_atoms": 0.7, "formation_energy_eV_per_atom": -3.42, "structure_is_by_analogy": true}, {"formula": "CaF2", "space_group": "Fm-3m", "share_of_atoms": 0.3, "formation_energy_eV_per_atom": -4.259, "structure_is_from": "the Materials Project"}], "energy_above_that_mixture_meV_per_atom": 24}, "notes_on_the_results": {"notes": ["DFT reaches this structure both by itself and after a learned potential has taken the relaxation's first steps. No distortion of lower symmetry was looked for, except any that an order of spins or orbitals brings, so the crystal may be unstable against one.", "The lowest orders that were compared lie within 1 meV per magnetic atom of each other, so in this method the crystal would order only below about 10 K, if at all, unless other pairs of spins couple more strongly.", "Through its 11 F, Ba shares a face with 1 Mo, edges with 4 Ba, 3 Ca and 2 Mo, and corners with 2 Ba, 3 Ca and 2 Mo. Through its 7 F, Ca shares edges with 3 Ba, 1 Ca and 2 Mo, and corners with 3 Ba and 2 Mo. Through its 6 F, Mo shares a face with 1 Ba, edges with 2 Ba and 2 Ca, and corners with 2 Ba and 2 Ca.", "The magnetic order is undecided, since the lowest states are too close to rank with confidence.", "Occupations of the d shells' natural orbitals, out of 1 for each spin, with U = 2.7 eV on Mo: Mo, majority 0.99 × 2, 0.98, 0.23 × 2 and minority 0.21, 0.20, 0.10, 0.09 × 2.", "The band gap is direct, at Γ. Both edges of the gap belong to the majority spin. The valence bands are as high at the zone-boundary point k = (0.5, 0.5, 0), to within 0.01 eV. Here k is in the reciprocal axes of the conventional cell."]}, "run_times": {"relaxation_and_ground_state": ["The learned potential PET-MAD, first guess at the structure, which DFT may not use (40 atoms): 18 s on 4 vCPUs (AMD EPYC).", "r²SCAN+U single point, 19 runs (spin-polarised): from 14 s (80 atoms, 8 k-points, light settings) to 91 s (40 atoms, 72 k-points) on 16 vCPUs (AMD EPYC), summing to 8.9 min.", "r²SCAN+U single point (40 atoms, 16 k-points, light settings): 48 s on 4 vCPUs (Intel Xeon).", "r²SCAN+U relaxation, 2 runs (40 atoms, spin-polarised): 25 s (12 k-points, 5 steps) and 34 s (16 k-points, 6 steps) on 16 vCPUs (AMD EPYC).", "r²SCAN+U single point with band energies, 3 runs (40 atoms, 72 k-points, spin-polarised): from 39 s (bands at 10 k-points) to 95 s (bands at 70 k-points) on 16 vCPUs (AMD EPYC), summing to 3.6 min.", "Together these used 3.7 vCPU-hours."]}}